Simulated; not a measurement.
{"formula": "Mn2SnO4", "space_group": "Pbam", "property": "Bader charges", "method": {"name": "r²SCAN+U (U = 1.7 eV on Mn), with Bader's analysis of the density", "program": "our DFT code", "known_error": "In our tests on over 100 crystals, our DFT code's and VASP's mean charges of an element differed by 0.01 e in the median, and by about 0.3 e at most, in perchlorates, where our DFT code's match a calculation with all the electrons."}, "notes": ["A Bader charge is not an oxidation state: in a salt it's usually smaller, and in an alloy it also counts how the atoms share the space.", "Our own script averages the atoms' charges, and gives any maximum of the density on a bond between two like atoms of a non-metal or metalloid to those atoms.", "The values leave out spin–orbit coupling.", "The remaining notes are on the crystal's structure and ground state.", "In our tests on oxides of divalent Mn or Ni, the gap in r²SCAN with a U was mostly too narrow, by up to 1.8 eV.", "r²SCAN+U can choose the wrong magnetic order, or give one to a crystal that really has none."], "caution": "The crystal's structure or ground state is in some doubt; see the notes after the results.", "values": {"mean_charges_e": {"Mn": 1.52, "Sn": 2.53, "O": -1.39}, "mean_basin_volumes_Å3": {"Mn": 10.3, "Sn": 9.8, "O": 12.6}}, "structure": {"cell": {"a": 5.352, "b": 9.669, "c": 3.121}, "sites": [["Mn", "4g", 0.0553, 0.3209, 0], ["Sn", "2b", 0, 0, 0.5], ["O", "4g", 0.2452, 0.0431, 0], ["O", "4h", 0.1485, 0.8039, 0.5]], "relaxed_in": "r²SCAN+U (U = 1.7 eV on Mn)", "starting_structure": "a calculated one from the Alexandria database"}, "ground_state": {"method": "r²SCAN+U", "program": "our DFT code", "energy_above_hull_meV_per_atom": 8, "magnetic_order": "antiferromagnetic"}, "notes_on_the_results": {"notes": ["The remaining notes are on the crystal's structure and ground state.", "The crystal lies 8 meV per atom above another structure of this formula, one from the Materials Project in space group Imma.", "In rougher runs, whose k-points may differ, another magnetic order lies only 1.7 meV per Mn above the one that is given, and has a gap in r²SCAN+U that is about 0.8 eV wider."]}, "run_times": {"this_property": ["Our DFT code, r²SCAN+U single point with Bader charges (28 atoms, 120 k-points, spin-polarised): 17 s on 16 vCPUs (AMD EPYC)."]}}